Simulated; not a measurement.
{"formula": "W4Cr9", "space_group": "R-3m", "property": "magnetic moments under pressure", "method": {"name": "r²SCAN, from cells of slightly less and more volume with the shape and atoms relaxed, at 0 K", "program": "dft", "known_error": "In our tests of r²SCAN on three strongly magnetic metals, the net moment's fall with pressure was within 12% of the measured one in two of them, but three times too small in YFe₂, and in 29 crystals whose d ln m/d ln V was 1 or more, another meta-GGA found no magnetic order in half, and typically differed by a factor of two in the rest."}, "notes": ["The values leave out spin–orbit coupling.", "The remaining notes are on the crystal's structure and ground state.", "r²SCAN puts the magnetic metals Cr, Fe and Co too low in energy beside many of their compounds, so one that has been made can seem unstable, most of all where that element is among its competing phases.", "r²SCAN can give a metal moments that are too large, or that the real one lacks, and can choose the wrong order."], "values": {"log_moment_slope_with_log_volume": 2.24, "hydrostatic_bulk_modulus_GPa": 264}, "structure": {"cell": {"a": 4.733, "c": 26.164}, "sites": [["W", "6c", 0, 0, 0.1671], ["W", "6c", 0, 0, 0.3494], ["Cr", "3a", 0, 0, 0], ["Cr", "6c", 0, 0, 0.4558], ["Cr", "18h", 0.1655, 0.8345, 0.7433]], "relaxed_in": "r²SCAN", "starting_structure": "a calculated one from the Open Quantum Materials Database"}, "ground_state": {"method": "r²SCAN", "program": "dft", "energy_above_hull_meV_per_atom": 255, "magnetic_order": "antiferromagnetic"}, "notes_on_the_results": {"notes": ["With 2% less and more volume (steps of 0.02 in ln V), and the shape and atoms relaxed, in the same magnetic order, the pressure changes by +5.51 and −5.05 GPa, which is a bulk modulus of 264 GPa. Each 1% of volume changes a by 0.34% and c by 0.33%.", "The integral of the spin density's size, which is 0.41 μB per atom, changes by −4.56% when squeezed and by +4.38% when stretched, so d ln m/d ln V is 2.24."]}, "run_times": {"this_property": ["r²SCAN relaxation in a fixed cell, 5 runs (13 atoms, 578 k-points, spin-polarised): from 44 s (2 steps) to 98 s (4 steps) on 16 vCPUs (Intel Xeon), summing to 6.1 min."]}}